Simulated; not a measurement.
{"formula": "CoPd2Ag", "space_group": "P4/mmm", "property": "band gap", "method": {"name": "HSE06, without phonons or spin–orbit coupling", "program": "dft", "known_error": "In our tests HSE06 closed several narrow gaps, of up to 0.3 eV, and an optical one of 0.75 eV. A zero can also be false where the real crystal has a lower symmetry."}, "notes": ["The remaining notes are on the crystal's structure and ground state.", "r²SCAN puts the magnetic metals Cr, Fe and Co too low in energy beside many of their compounds, so one that has been made can seem unstable, most of all where that element is among its competing phases.", "r²SCAN can give a metal moments that are too large, or that the real one lacks, and can choose the wrong order."], "caution": "The crystal's structure or ground state is in some doubt; see the notes after the results.", "structure": {"cell": {"a": 2.804, "c": 7.49}, "sites": [["Co", "1a", 0, 0, 0], ["Pd", "2h", 0.5, 0.5, 0.2233], ["Ag", "1b", 0, 0, 0.5]], "relaxed_in": "r²SCAN", "starting_structure": "a calculated one from the Alexandria database"}, "values": {"band_gap_eV": 0.0}, "ground_state": {"method": "r²SCAN", "program": "dft", "energy_above_hull_meV_per_atom": 36, "band_gap_eV": 0.0, "magnetic_order": "antiferromagnetic", "kind_of_order_is_decided_in_this_method": false}, "notes_on_the_results": {"notes": ["The remaining notes are on the crystal's structure and ground state.", "The magnetic order is undecided, since the lowest states are too close to rank with confidence."]}, "run_times": {"this_property": ["HSE06 single point with band energies (8 atoms, 162 k-points, bands at 10 k-points, spin-polarised): 36 s on 16 vCPUs (AMD EPYC).", "HSE06 single point (8 atoms, 162 k-points, spin-polarised): 2.1 min on 16 vCPUs (AMD EPYC).", "Together these used 43 vCPU-minutes."]}}